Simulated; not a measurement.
{"formula": "SrNi(SO4)2", "space_group": "R-3", "property": "barrier to an ion's migration", "of": {"ion": "Sr", "charge": 2, "mechanism": "interstitial", "path": "the easiest"}, "method": {"name": "a search for hops in the learned potential PET-OMat, which gave no path to be calculated in r²SCAN+U (U = 2.4 eV on Ni)", "program": "UPET 0.3.1 and ASE 3.30", "known_error": "For insulators' own interstitials we have compared only four barriers with measurements, and plain r²SCAN was 0.2 to 0.4 eV too low for F in three fluorites, and 0.06 for Ag in AgBr; none of those tests was on a magnet."}, "notes": ["Within one search, any second potential only recalculates the energies, with no atom moved, and its figures aren't given here.", "The remaining notes are on the crystal's structure and ground state.", "In our tests on oxides of divalent Mn or Ni, the gap in r²SCAN with a U was mostly too narrow, by up to 1.8 eV.", "r²SCAN+U can choose the wrong magnetic order, or give one to a crystal that really has none."], "caution": "The crystal's structure or ground state is in some doubt; see the notes after the results.", "structure": {"cell": {"a": 4.764, "c": 21.249}, "sites": [["Sr", "3a", 0, 0, 0], ["Ni", "3b", 0, 0, 0.5], ["S", "6c", 0, 0, 0.2459], ["O", "6c", 0, 0, 0.3158], ["O", "18f", 0.0083, 0.3002, 0.225]], "relaxed_in": "r²SCAN+U (U = 2.4 eV on Ni)", "starting_structure": "a calculated one from the Alexandria database"}, "values": {"barrier_eV": null}, "ground_state": {"method": "r²SCAN+U", "program": "dft", "energy_above_hull_meV_per_atom": 23, "magnetic_order": "ferromagnetic", "kind_of_order_is_decided_in_this_method": false}, "notes_on_the_results": {"notes": ["No barrier is given, since in the learned potential PET-OMat the extra Sr takes a site of Ni and pushes that atom out, which would then move on in its place.", "The search ran in the learned potential PET-OMat, in a supercell of 48 atoms that repeats every 9.0 Å, with the crystal's lattice held. The interstitial and its saddles were then relaxed again in a cell of 288 atoms (15.2 Å), whose energies are given. The potential has no notion of charge.", "The interstitial is at (0.23, 0.59, 0.17), with 9 O at 2.45 to 2.74 Å, 5 S at 3.10 to 3.58 Å and 1 Ni at 3.29 Å (1 atom of Ni has moved 3.2 Å).", "Energies are counted from the interstitial's lowest form. The lowest hops are one of 5.05 Å, with its saddle at 2.20 eV (3.38 in the smaller cell); one of 5.43 Å, at 2.22 eV (3.40 in the smaller cell); one of 3.94 Å, at 2.22 eV (3.40 in the smaller cell); one of 4.76 Å along a, at 2.23 eV (3.39 in the smaller cell); one in which 2 atoms move together, by 6.24 and 4.61 Å, at 2.60 eV (4.91 in the smaller cell). Of 7 candidate hops, 6 were followed to a saddle.", "As the potential relaxes them, without DFT, the hops that it followed to a saddle cross the crystal in the ab plane at 2.20 eV, which fails a check and may be far off. That figure doesn't count as a value. As the potential relaxes it, a form of the interstitial has equivalent places 0.5 Å apart, which the search counts as one. No saddle was sought for the step between them, so if the path needs that step, the barrier may be higher. Every barrier, place, length and energy here, but the perfect crystal's, comes from structures that the learned potential relaxed and DFT didn't.", "The remaining notes are on the crystal's structure and ground state.", "The magnetic order is undecided, since the lowest states are too close to rank with confidence."]}, "run_times": {"this_property": ["The learned potential PET-OMat, relaxations and nudged elastic bands for an interstitial's hops, then single points of the smaller cell in MACE-MPA-0 (49 atoms, at least 6 paths, minima and saddles relaxed again with 289 atoms): 84 min on 16 vCPUs (AMD EPYC)."]}}